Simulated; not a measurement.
{"property": "migration barrier of a dopant or an impurity", "host": "BAs", "host_structure": "zinc-blende", "guest": "V", "defect": "interstitial V", "charge": 1, "unpaired_electrons": 2, "choice_of_charge": "A rough first look in r²SCAN tried the charges +4, +3, +2, +1 and 0. This one was taken as the lowest of those over part of the gap. It needn't be the stable one at a given Fermi level.", "definition": "The highest point of the lowest path that was found on which the guest can travel without end in at least one direction, counted from the defect's lowest form (a form is a relaxed local minimum), at a fixed charge and spin. As for diffusion in equilibrium, the path needn't pass through that form, though a guest that starts there has to get out of it first. The guest may take a host atom's site while that atom stays beside it (within 3.3 Å for the lowest form, unless the path has a lower one, and about 4.7 Å on the way, or 0.3 Å more in the larger cell). It leaves out the energy to form the defect, and any trapping at others.", "method": "Plane-wave PAW DFT in our DFT code, on the host's r²SCAN lattice, with the supercell fixed and all atoms free. Forms were relaxed from many starts and joined by climbing-image elastic bands, in r²SCAN at 420 eV, in 64 sites with 2×2×2 k-points. The search then went on from its low forms and hops in 216 sites with one mean-value k-point. In all it took 158 relaxations and 93 bands in r²SCAN. r²SCAN's barrier is from single points on the deciding structures, at 520 eV with 2×2×2 k-points. HSE06's adds to each of those the change from r²SCAN to HSE06 in the 64-site cell, where both relaxed the forms and the bands. HSE06 had no search of its own. The number of unpaired electrons was held, and a path on which it changes could be lower. A charged cell has a uniform background, and no correction, which would nearly cancel in a barrier. There is no zero-point, thermal, spin–orbit or added dispersion term.", "known_errors": "Against measured barriers of interstitials, r²SCAN missed 13 in covalent semiconductors, mostly silicon, by 0.11 eV on average (at worst 0.75 too low); 5 of H, Li and He in TiO₂, SnO₂ and In₂O₃ by 0.42 eV on average (at worst 1.15 too low); and 10 loosely measured ones, most in nitrides, by 0.43 eV on average (at worst 1.15 too low). HSE06 did about as well. None was of a halogen or in HfO₂, ZrO₂ or Al₂O₃, and a measured barrier can include trapping or be along a harder direction. The search can miss a lower form or path. A second one, with other random starts and twice the effort, moved 3 of 97 barriers by over 0.1 eV. VASP, on the same structures, came within 0.02 eV of 18 r²SCAN barriers of closed-shell defects in hosts with a gap, on average, and 0.11 at worst.", "migration_barrier_eV": {"r2SCAN": 2.56, "HSE06": 2.48}, "r2SCAN_barrier_is_for_travel": "in all three dimensions", "directions": {"about": "These are r²SCAN's as relaxed, and those by extent count from form A. Directions and planes are in the conventional cell, and stand for their equivalents, which together may span more dimensions than one path does. All but the lowest had a lighter search, and so are upper bounds.", "r2SCAN_barriers_by_extent_of_travel_eV": {"in all three dimensions": 2.54}}, "path": {"about": "Structures and energies here are r²SCAN's as relaxed, before the final single points, and energies count from form A. A letter stands for all of a form's copies by symmetry, and a hop may be taken either way. Up to five of the lowest forms are listed, with those on the path. Other atoms than those named may lie well off their sites.", "forms": {"A": {"r2SCAN_energy_eV": 0.0, "is": "V between the sites. Nearest to the guest are 4 B at 2.05 to 2.17 Å and 6 As at 2.51 to 2.53 Å."}, "B": {"r2SCAN_energy_eV": 1.93, "is": "V between the sites. Nearest to the guest are 4 As at 2.21 to 2.28 Å and 6 B at 2.43 to 2.46 Å."}}, "hops": [{"hop": 1, "between": ["A", "B"], "largest_moves": "V by 2.0 Å", "r2SCAN_energies_along_it_eV": [0.0, 1.43, 2.54, 2.06, 1.93], "is_the_highest": true, "its_moments_or_occupations_change_on_the_way": true}], "a_sequence_of_hops_that_repeats": [1, 1], "at_the_highest_saddle": "Nearest to the guest are 1 B at 1.97 Å, 3 As at 2.23 to 2.39 Å and 2 B at 2.33 to 2.37 Å."}, "other_spins_with_energies_over_this_lowest_form": [{"unpaired_electrons": 0, "is_a_closed_shell": true, "lowest_form_eV": {"r2SCAN_in_the_smaller_cell": 0.29}, "top_of_its_path_eV": {"r2SCAN_in_the_smaller_cell": 3.42}}, {"unpaired_electrons": 4, "lowest_form_eV": {"r2SCAN_in_the_smaller_cell": 0.47}, "top_of_its_path_eV": {"r2SCAN_in_the_smaller_cell": 2.99}}], "r2SCAN_as_relaxed_by_sites_in_the_supercell_eV": {"64": 2.64, "216": 2.54, "64, for the larger cell's form and saddle": 2.64}, "structures": {"about": "The cells are the host's r²SCAN ones. The atoms are those within 4.5 Å of the guest, in Å from it, as r²SCAN relaxed them. The saddle needn't lie beside the lowest form.", "space_group": "F-43m (216)", "conventional_cell_ang": [[4.784, 0.0, 0.0], [0.0, 4.784, 0.0], [0.0, 0.0, 4.784]], "supercell_ang": [[0.0, -14.351, 0.0], [-14.351, 0.0, 0.0], [0.0, 0.0, -14.351]], "lowest_form": ["V 0.00 0.00 0.00", "B -1.19 -1.18 1.18", "B -1.25 1.24 -1.24", "B 1.25 -1.25 -1.25", "B 1.25 1.25 1.25", "As 0.03 0.02 -2.51", "As 0.03 2.51 -0.02", "As 2.51 0.02 -0.02", "As 0.06 -2.52 -0.06", "As 0.06 0.06 2.52", "As -2.52 0.05 -0.05", "B -1.19 1.25 3.61", "B -1.19 -3.61 -1.25", "B -3.60 1.25 1.20", "B -3.60 -1.20 -1.25", "B 1.25 -3.60 1.20", "B 1.26 -1.20 3.61", "B -1.19 -1.19 -3.63", "B -1.19 3.63 1.19", "B 3.64 -1.19 1.19", "B 1.24 1.24 -3.63", "B 1.24 3.63 -1.24", "B 3.64 1.24 -1.24", "As -2.36 -2.37 2.37", "As -2.37 2.42 2.38", "As -2.37 -2.38 -2.42", "As 2.43 -2.38 2.38", "As -2.38 2.44 -2.44", "As 2.43 2.42 -2.42", "As 2.45 -2.39 -2.44", "As 2.45 2.44 2.39"], "highest_saddle": ["V 0.00 0.00 0.00", "B -1.93 -0.30 0.29", "As -0.51 -1.79 -1.23", "As -0.47 1.23 1.83", "B 0.66 -0.34 -2.21", "B 0.69 2.23 0.37", "As 1.97 0.98 -0.93", "As 1.85 -1.40 1.47", "B 0.66 -2.68 0.23", "B 0.69 -0.19 2.76", "B 3.11 -0.24 0.28", "As -2.98 0.95 -0.93", "B -1.73 2.13 -2.10", "As -0.55 0.93 -3.33", "As -0.54 3.35 -0.90", "As -2.99 -1.47 1.50", "B -1.85 -2.79 -2.25", "B -1.83 2.27 2.81", "As 1.90 -1.47 -3.36", "B -1.74 -2.63 2.67", "As -0.55 -3.83 1.46", "As -0.55 -1.43 3.88", "As 1.90 3.39 1.51", "B 3.07 2.18 -2.15", "As 1.89 -3.86 -0.93", "As 1.90 0.97 3.93"]}, "warnings_in_any_run_including_those_set_aside": {"cutoff_below_recommended": "The cutoff of 420 eV is below the recommended 500 eV.", "changed_orbitals": "An atom's p, d or f electrons moved to other orbitals or atoms between two SCF runs.", "neb_electronic_states": "The barrier may be based on energies from two different electronic states.", "neb_end_point": "The last end point is at least 1.476 eV higher than another geometry on the same side of the energy maximum, so the barrier from this end point is underestimated.", "barrier_in_doubt": "The barrier may be inaccurate.", "band_order_not_read": "Two electronic states cross at the path's highest point."}, "run_times": ["a first look at one charge, with several r²SCAN relaxations side by side, in our DFT code (65 atoms): 1,100 s on 16 vCPUs (AMD EPYC).", "a stretch of the search, which is many r²SCAN relaxations and elastic bands, in our DFT code, 13 runs (65 atoms): 590 to 7,202 s each on 16 vCPUs (AMD EPYC).", "r²SCAN single point, in our DFT code, 12 runs (65 atoms): 20 to 66 s each on 16 vCPUs (AMD EPYC, Intel Xeon).", "a stretch of the search, which is many r²SCAN relaxations and elastic bands, in our DFT code (217 atoms): 4,150 s on 32 vCPUs (AMD EPYC).", "r²SCAN single point, at the higher cutoff and on the finer mesh, in our DFT code, 2 runs (217 atoms): 529 to 535 s each on 16 vCPUs (AMD EPYC).", "relaxations in r²SCAN and then in HSE06, in our DFT code (65 atoms): 353 s on 16 vCPUs (AMD EPYC).", "elastic bands in r²SCAN and then in HSE06, with their ends' relaxations, in our DFT code (65 atoms): 1,215 s on 16 vCPUs (AMD EPYC).", "elastic bands in r²SCAN and then in HSE06, with their ends' relaxations, in our DFT code (65 atoms): 1,825 s on 32 vCPUs (AMD EPYC).", "HSE06 single point, in our DFT code (65 atoms): 342 s on 16 vCPUs (AMD EPYC)."]}